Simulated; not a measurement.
{"formula": "C16H14N2OS", "space_group": "P2_1", "property": "refractive index and optical absorption", "method": {"name": "r²SCAN+rVV10 by independent particles, moved to HSE06's gap, without excitons, local fields, phonons or spin–orbit coupling", "program": "dft", "known_error": "In our tests on three crystals of molecules or rare-gas atoms the refractive index was 6 to 9% too high, partly because their relaxed cells are denser than the measured ones."}, "notes": ["Local fields, which are strong in a molecule or a molecular ion, would lower the index most along its bonds, and can halve the birefringence, though they hardly changed a carbonate's.", "The onsets rest on HSE06's gap, which is too narrow in such crystals, and leave out excitons, which lower a real edge and so take back much of that error, or reverse it. In our two tests, that gap lay 0.3 and 0.4 eV above the measured edge of absorption."], "caution": "The crystal's structure or ground state is in some doubt; see the notes after the results.", "structure": {"cell": {"a": 7.312, "b": 7.414, "c": 12.336, "beta": 95.22}, "sites": [["C", "2a", -0.007, 0, 0.2573], ["C", "2a", 0.0222, 0.0273, 0.7743], ["C", "2a", 0.0126, 0.8693, 0.4358], ["C", "2a", 0.0912, 0.9042, 0.3389], ["C", "2a", 0.1613, 0.4324, 0.5497], ["C", "2a", 0.165, 0.4854, 0.9667], ["C", "2a", 0.1864, 0.5626, 0.7316], ["C", "2a", 0.222, 0.0715, 0.7931], ["C", "2a", 0.2622, 0.5307, 0.6316], ["C", "2a", 0.2573, 0.6366, 0.9264], ["C", "2a", 0.2839, 0.6648, 0.8188], ["C", "2a", 0.3502, 0.964, 0.726], ["C", "2a", 0.3375, 0.7522, 0.0093], ["C", "2a", 0.4275, 0.798, 0.7903], ["C", "2a", 0.4316, 0.1893, 0.2666], ["C", "2a", 0.5072, 0.0824, 0.6941], ["H", "2a", 0.0571, 0.0339, 0.1843], ["H", "2a", 0.0668, 0.6056, 0.1749], ["H", "2a", 0.0872, 0.7936, 0.5007], ["H", "2a", 0.2198, 0.4064, 0.4736], ["H", "2a", 0.2311, 0.2161, 0.7753], ["H", "2a", 0.2291, 0.8584, 0.3286], ["H", "2a", 0.2609, 0.0647, 0.8811], ["H", "2a", 0.2699, 0.9178, 0.652], ["H", "2a", 0.3122, 0.2717, 0.2804], ["H", "2a", 0.3855, 0.0744, 0.216], ["H", "2a", 0.4528, 0.2034, 0.6523], ["H", "2a", 0.4051, 0.6249, 0.234], ["H", "2a", 0.4077, 0.5128, 0.3606], ["H", "2a", 0.5009, 0.8479, 0.8658], ["O", "2a", 0.0437, 0.4192, 0.2919], ["N", "2a", 0.1014, 0.3601, 1.0051], ["N", "2a", 0.3995, 0.846, 0.0782], ["S", "2a", 0.478, 0.6054, 0.6018]], "relaxed_in": "r²SCAN+rVV10", "starting_structure": "a measured one from the Crystallography Open Database"}, "values": {"refractive_index_at_long_wavelengths": 1.85, "electronic_permittivity": 3.43, "refractive_index_at_589_nm": 1.97, "refractive_index_at_589_nm_by_polarisation": {"along b": 1.78, "nearly perpendicular to the bc plane": 1.9, "at 7° from c": 2.2}, "birefringence_at_long_wavelengths": 0.253, "birefringence_at_589_nm": 0.422, "abbe_number": null, "onset_of_direct_absorption_at_1_per_μm_eV": 2.65, "onset_above_band_gap_eV": 0.0, "onset_of_direct_absorption_at_10_per_μm_eV": 2.75, "direct_absorption_at_589_nm_per_μm": 0, "efficiency_of_an_ideal_solar_cell_0.5_μm_thick_by_direct_absorption_percent": 8.8}, "ground_state": {"method": "r²SCAN+rVV10", "program": "dft", "energy_above_hull_meV_per_atom": 255, "magnetic_order": "none"}, "notes_on_the_results": {"notes": ["Every transition is moved up by 0.69 eV, which makes the least direct gap 2.65 eV, as in HSE06. That is also its band gap.", "The transition across r²SCAN+rVV10's least direct gap, at Γ, is weak: its Kane energy 2|p|²/m is 0.34 eV, as a mean over polarisations. The first transition at that point whose mean Kane energy is 1 eV or more lies 1.02 eV higher. But absorption is strong just above that gap, so the transition across the least direct gap doesn't describe the edge.", "Some polarisation reaches 1 per μm at 2.65 eV, and at 3.43 eV all of them do, a spread of 0.78 eV. The first polarisation lies at 31° from c and the last at 28° from a, 27° apart. In between, the strongest absorption falls back to 0.00 per μm, at 3.30 eV.", "Up to 10 eV, the mean ε₂, smoothed by 0.1 eV, has 6 peaks, of which the lowest in energy and the most prominent are 1.9 at 2.9 eV, 3.9 at 3.9 eV, 1.9 at 4.8 eV and 2.4 at 8.3 eV.", "The mean index rises by 0.2011 from 656 to 486 nm, for an Abbe number of 4.8, which doesn't count, since the crystal absorbs at or near those wavelengths.", "Sunlight (AM1.5G) offers 4.5 mA/cm² above the band gap of 2.65 eV, of which a film 500 nm thick on a mirror, with no reflection at its front, absorbs 4.0. With only the radiative loss of a perfect absorber with that gap, a film's efficiency would be 8.8%.", "The remaining notes are on the crystal's structure and ground state.", "Its volume ends 8% smaller than in the measured structure from which it began. The calculation leaves out thermal and zero-point expansion.", "In our tests on crystals of molecules, so narrow a gap in r²SCAN+rVV10 was typically 25 to 40% narrower than HSE06's, which may itself be too narrow."]}, "run_times": {"this_property": ["HSE06 single point with band energies (68 atoms, 18 k-points, bands at 6 k-points): 59 s on 32 vCPUs (Intel Xeon).", "r²SCAN+rVV10 single point with independent-particle optics (68 atoms, 36 k-points, 18-point k-mesh for the optics, 262 bands, k·p interpolation between the k-points): 49 s on 16 vCPUs (AMD EPYC).", "r²SCAN+rVV10 single point with independent-particle optics (68 atoms, 36 k-points, 1 k-point for the optics, 88 empty bands): 34 s on 16 vCPUs (AMD EPYC).", "Together these used 54 vCPU-minutes."]}}